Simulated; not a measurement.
{"formula": "Ca4Au2Ge", "space_group": "R-3m", "property": "plasma frequency and Fermi velocity", "method": {"name": "r²SCAN", "program": "The DFT code and BoltzTraP2 26.3.1", "known_error": "In our tests on 28 metals, its plasma frequencies missed the measured ones by 13% in the median and were mostly too high, most of all in the magnets Fe and FeSn, at 1.7 and 2.6 times the measured."}, "notes": ["BoltzTraP2 interpolated the bands from 826 irreducible k-points. The sums over the Fermi surface are at 300 K, without spin–orbit coupling. The plasma frequency is Drude's, unscreened. All electrons are taken to have one mean free path λ, which isn't calculated. Correlations that make electrons heavier are left out."], "structure": {"cell": {"a": 5.062, "c": 25.195}, "sites": [["Ca", "6c", 0, 0, 0.1243], ["Ca", "6c", 0, 0, 0.3744], ["Au", "6c", 0, 0, 0.2463], ["Ge", "3a", 0, 0, 0]], "relaxed_in": "r²SCAN", "starting_structure": "a calculated one from the Alexandria database"}, "values": {"plasma_frequency_eV": 3.14, "rms_fermi_velocity_1e5_m_per_s": 5.92, "resistivity_times_mean_free_path_1e-16_ohm_m2": 30.7, "lowest_plasma_frequency_eV": 3.07, "highest_plasma_frequency_eV": 3.27, "resistivity_times_mean_free_path_along_best_axis_1e-16_ohm_m2": 28.5, "resistivity_times_mean_free_path_along_worst_axis_1e-16_ohm_m2": 32.0}, "ground_state": {"method": "r²SCAN", "program": "dft", "energy_above_hull_meV_per_atom": 84, "magnetic_order": "none"}, "notes_on_the_results": {"notes": ["The plasma frequency is 3.07 eV in the ab plane and 3.27 along c, with a root mean square of 3.14. On their own k-mesh, these sums have 0.29 states per eV and atom at the Fermi level.", "The resistivity times λ is 32.0 × 10⁻¹⁶ Ω m² in the ab plane and 28.5 along c, with a harmonic mean of 30.7."]}, "run_times": {"this_property": ["r²SCAN single point with band energies, 2 runs (7 atoms, 256 k-points): 9 s (bands at 58 k-points) and 14 s (bands at 132 k-points) on 4 vCPUs (AMD EPYC).", "r²SCAN single point with band energies, 5 runs (7 atoms, 256 k-points): from 6 s (bands at 320 k-points) to 11 s (bands at 826 k-points) on 16 vCPUs (AMD EPYC), summing to 43 s.", "BoltzTraP2, band interpolation and Boltzmann transport, 4 runs (7 atoms, 3 bands): from 3 s (290 irreducible k-points) to 6 s (826 irreducible k-points) on 4 vCPUs (Intel Xeon), summing to 17 s.", "Together these used 14 vCPU-minutes."]}}